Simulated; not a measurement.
{"formula": "KHF2", "space_group": "I4/mcm", "property": "point defect", "of": {"defect": "interstitial Cu"}, "method": {"name": "r²SCAN supercell at one k-point, searched from several starting structures in PBEsol, corrected for its size, and set against HSE06's band edges", "program": "VASP 6.6.1, with our DFT code for the band edges and the permittivity, and pydefect 0.10.1 for the correction", "known_error": "Twenty-nine levels of Ti to Cu, nearly all in tetrahedral semiconductors, were 0.2 eV from measured ones on average, but both in gaps of over 3.5 eV were 0.8 too high; formation energies were 0.5 eV off for Schottky and Frenkel pairs, nearly all in halides, and a like calculation of neutral oxygen vacancies was 0.8 eV off."}, "notes": ["Charges from +3 to −1 were calculated, in a supercell of 64 atoms whose images lie 10.4 Å apart. There, at one mean-value k-point, away from Γ, VASP relaxed twelve defect structures with PBEsol, and then, with r²SCAN, the best at each charge that the defect held. A relaxation stops, often at its first step in the second functional, once it is predicted to gain under 4 meV more in the first or 8 meV in the second, and that gain is counted. One that runs out of steps may have up to 50 meV left. The size correction (after Kumagai and Oba) uses a static permittivity of 4.5 to 6.9 by axis.", "The remaining notes are on the crystal's structure and ground state.", "The gap of a halide in r²SCAN is typically 25 to 35% too narrow, by our tests."], "caution": "Some of these results are doubtful; see the notes after them.", "structure": {"cell": {"a": 5.615, "c": 6.731}, "sites": [["K", "4a", 0, 0, 0.25], ["H", "4d", 0, 0.5, 0], ["F", "8h", 0.1434, 0.6434, 0]], "relaxed_in": "r²SCAN", "starting_structure": "a measured one from the Crystallography Open Database"}, "values": {"host_band_gap_eV": 9.4, "stable_charges": [2, 1, 0, -1], "transition_levels": [{"charges": "+2/+1", "above_valence_band_eV": 3.47, "below_conduction_band_eV": 5.92}, {"charges": "+1/0", "above_valence_band_eV": 7.28, "below_conduction_band_eV": 2.12}, {"charges": "0/-1", "above_valence_band_eV": 7.35, "below_conduction_band_eV": 2.05}], "formation_energy_with_fermi_level_at_valence_band_top_eV": {"+3": -5.69, "+2": -5.81, "+1": -2.33, "0": 4.94, "-1": 12.29}, "formation_energy_with_fermi_level_in_mid_gap_eV": 2.36, "growth_for_these_energies": {"favours_the_defect": "most", "chemical_potentials_from_elements_at_0_K_eV": {"Cu": 0.0}, "in_equilibrium_with": ["elemental Cu"]}, "unpaired_electrons": {"+2": 1, "+1": 0, "0": 1, "-1": 0}, "capture_of_a_carrier": {"charge_before": 2, "captures": "electron", "zero_phonon_line_eV": 5.92, "relaxation_energy_eV": 2.42, "mean_phonon_energy_meV": 105, "huang_rhys_factor": null, "classical_barrier_to_nonradiative_capture_eV": 1.27, "emission_peak_if_radiative_eV": 3.51, "emission_width_at_300_K_eV": 1.21}}, "ground_state": {"method": "r²SCAN", "program": "our DFT code", "energy_above_hull_meV_per_atom": 0, "magnetic_order": "none"}, "notes_on_the_results": {"notes": ["Aligned by the mean electrostatic potential, HSE06's valence-band top lies 1.09 eV below r²SCAN's, and its conduction-band bottom 0.31 eV above r²SCAN's, whose gap is 7.99 eV with the supercell's settings. Unless it is said below, a deep level stays put while those edges move, so its depth changes by that edge's shift.", "At a charge of +1, it has 2 F at 1.84 to 1.87 Å, and 2 K atoms have moved 0.7 to 0.8 Å away from it. At a charge of 0, with one unpaired electron and 57% of the atoms' spin on one Cu, it has 1 F at 2.05 Å and 1 H at 2.10 Å, and one F atom has moved 1.4 Å away from it. At a charge of +2, with one unpaired electron and 74% of the atoms' spin on one Cu, it has 4 F at 1.85 to 1.92 Å, and one K atom has moved 1.5 Å away from it. At a charge of −1, it has 1 H at 2.25 Å, 2 F at 2.60 to 2.70 Å and 2 K at 2.78 Å, and one F atom has moved 2.0 Å away from it.", "At a charge of +2 the defect can capture an electron from the conduction-band bottom, which frees 5.92 eV. The atoms then move, by 9.1 amu^½ Å in mass-weighted distance, and give 2.42 eV to phonons, so the emission peaks at 3.51 eV. Of that relaxation, 0.79 eV is the correction for the cell's size, mostly for the ions' polarisation beyond it. The motion and its forces are only those within the cell. By the forces that set off that motion, the phonons' mean energy is 105 meV, and so the Huang–Rhys factor is 23. That makes the band 1.18 eV wide at half its height in the cold, and 1.21 eV at 300 K. The two states' parabolas cross 1.3 eV up, which is the classical barrier to capture without light. Any error in HSE06's gap passes into these energies. Stiff modes rule the phonons' mean energy, and far softer ones the atoms' motion, so that Huang–Rhys factor can't be trusted. This isn't the light of a transition within Cu's own d or f shells, which wasn't calculated. In our tests in GaN, this method's emission peaks were 0.15 to 0.9 eV too low.", "At a charge of −1 at least one starting structure didn't settle, or rearranged the whole cell, and is left out. Where Cu has a partly filled d or f shell, its levels are less sure, since r²SCAN misplaces such a shell.", "With the Fermi level less than 2.90 eV above the valence-band top its energy is below zero, so it would form until it had pushed the Fermi level back.", "The size correction reaches 3.5 eV, so the energy at a charge of +3 and +2 is less sure. The charge 0 is stable by only 0.04 eV, which is within this method's error, so it may not be stable at all. Each charge's spin was chosen at a k-point that splits degenerate levels, and in PBEsol unless another came close there, so a higher one may be the true one. Only its likeliest places were calculated, so a lower one may have been missed. At a charge of −1 it has pushed one F so far that it may have taken that atom's site, and left that atom as the interstitial. The two may then cost less apart. Only the nearest neighbours are listed, so longer bonds may be left out. HSE06 often makes so wide a gap too narrow, by a few tenths of an eV or, in the widest, by over 2 eV, so levels may lie further from one edge or both than is given, and one just inside the true gap may be missed. The edges' error also passes into the formation energies of charged states, and of those with a shallow or localised carrier."]}, "run_times": {"this_property": ["Our DFT code, r²SCAN single point (8 atoms, 5×5×5 k-mesh): 5 s on 4 vCPUs (AMD EPYC).", "Our DFT code, HSE06 single point with band energies, 2 runs (8 atoms, 75 k-points): 11 s (bands at 1 k-point) and 13 s (bands at 2 k-points) on 16 vCPUs (AMD EPYC).", "Our DFT code, r²SCAN single point with band energies (8 atoms, 6×6×6 k-mesh, bands at 4 k-points): 6 s on 4 vCPUs (AMD EPYC).", "Our DFT code, r²SCAN DFPT Γ-point phonons, permittivity and Born charges with their ground state (8 atoms, 5×5×5 k-mesh, further k-points of its own for the field's response): 14 s on 16 vCPUs (AMD EPYC).", "pydefect, finite-size charge corrections, 17 runs: 2 to 3 s each on 4 vCPUs (AMD EPYC), summing to 40 s.", "Its runs, timed or not, include those on the perfect crystal, and any on an element, but not those behind its hull of competing phases."]}}